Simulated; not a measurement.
{"formula": "Ag6AuIn", "space_group": "P4/mmm", "property": "plasma frequency and Fermi velocity", "method": {"name": "r²SCAN", "program": "The DFT code and BoltzTraP2 26.3.1", "known_error": "In our tests on 28 metals, its plasma frequencies missed the measured ones by 13% in the median and were mostly too high, most of all in the magnets Fe and FeSn, at 1.7 and 2.6 times the measured."}, "notes": ["BoltzTraP2 interpolated the bands from 864 irreducible k-points. The sums over the Fermi surface are at 300 K, without spin–orbit coupling. The plasma frequency is Drude's, unscreened. All electrons are taken to have one mean free path λ, which isn't calculated. Correlations that make electrons heavier are left out."], "values": {"plasma_frequency_eV": 7.59, "rms_fermi_velocity_1e5_m_per_s": 12.2, "resistivity_times_mean_free_path_1e-16_ohm_m2": 10.7, "lowest_plasma_frequency_eV": 7.45, "highest_plasma_frequency_eV": 7.65, "resistivity_times_mean_free_path_along_best_axis_1e-16_ohm_m2": 10.5, "resistivity_times_mean_free_path_along_worst_axis_1e-16_ohm_m2": 11.2}, "structure": {"cell": {"a": 4.153, "c": 8.273}, "sites": [["Ag", "1a", 0, 0, 0], ["Ag", "1b", 0, 0, 0.5], ["Ag", "4i", 0, 0.5, 0.2456], ["Au", "1c", 0.5, 0.5, 0], ["In", "1d", 0.5, 0.5, 0.5]], "relaxed_in": "r²SCAN", "starting_structure": "a calculated one from the Alexandria database"}, "ground_state": {"method": "r²SCAN", "program": "dft", "energy_above_hull_meV_per_atom": 24, "magnetic_order": "none"}, "notes_on_the_results": {"notes": ["The plasma frequency is 7.65 eV in the ab plane and 7.45 along c, with a root mean square of 7.59. On their own k-mesh, these sums have 0.26 states per eV and atom at the Fermi level.", "The resistivity times λ is 10.5 × 10⁻¹⁶ Ω m² in the ab plane and 11.2 along c, with a harmonic mean of 10.7."]}, "run_times": {"this_property": ["r²SCAN single point with band energies, 2 runs (8 atoms, 294 k-points): 9 s (bands at 65 k-points) and 14 s (bands at 147 k-points) on 4 vCPUs (AMD EPYC).", "r²SCAN single point with band energies, 5 runs (8 atoms, 294 k-points): from 11 s (bands at 354 k-points) to 17 s (bands at 320 k-points) on 16 vCPUs (AMD EPYC), summing to 75 s.", "BoltzTraP2, band interpolation and Boltzmann transport, 4 runs (8 atoms, 5 bands): from 11 s (65 irreducible k-points) to 15 s (864 irreducible k-points) on 4 vCPUs (AMD EPYC), summing to 48 s.", "Together these used 25 vCPU-minutes."]}}